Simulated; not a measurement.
{"formula": "MnRhIr4", "space_group": "C2/m", "property": "Mössbauer parameters", "of": {"nucleus": "193Ir"}, "method": {"name": "r²SCAN", "program": "dft", "known_error": "These runs use the DFT code's usual PAW data, as the ground state did."}, "notes": ["The hyperfine field rests on the calculated magnetic order, leaves out its orbital and dipolar parts, which can be as large, and isn't given as a value. It has hardly been tested at this nucleus, and may be several times off.", "Spin–orbit coupling is left out, which can move the gradients at and beside Ir. In our tests it moved some heavy elements' by next to nothing, and Bi's in Bi₂Se₃ by over half.", "The gradients are those of the magnetic state, whose order, uneven filling of the orbitals or slight distortion can give a site a gradient or an asymmetry that the structure's symmetry forbids.", "Where the asymmetry is near 1, the signs and Vzz's axis say little.", "A range runs over a site's atoms, which the magnetic state makes differ.", "The remaining notes are on the crystal's structure and ground state.", "r²SCAN can give a metal moments that are too large, or that the real one lacks, and can choose the wrong order."], "caution": "Some of these results are doubtful; see the notes after them.", "values": {"sites": {"Ir1": {"isomer_shift_mm_per_s": 0.38, "quadrupole_splitting_mm_per_s": -0.35, "Vzz_1e21_V_per_m2": -2.02, "asymmetry": 0.94, "Vzz_axis": "at 32° to its shortest bond (to Mn)", "contact_hyperfine_field_T": null}, "Ir2": {"isomer_shift_mm_per_s": {"from": 0.38, "to": 0.44}, "quadrupole_splitting_mm_per_s": {"from": -0.71, "to": -0.62}, "Vzz_1e21_V_per_m2": {"from": -4.29, "to": -3.93}, "asymmetry": {"from": 0.41, "to": 0.67}, "Vzz_axis": "towards a neighbouring Ir", "contact_hyperfine_field_T": null}}, "mean_isomer_shift_mm_per_s": 0.4}, "structure": {"cell": {"a": 4.692, "b": 8.085, "c": 4.685, "beta": 109.5}, "sites": [["Mn", "2a", 0, 0, 0], ["Rh", "2d", 0, 0.5, 0.5], ["Ir", "4g", 0, 0.3326, 0], ["Ir", "4h", 0, 0.1659, 0.5]], "relaxed_in": "r²SCAN", "starting_structure": "a calculated one from the Alexandria database"}, "ground_state": {"method": "r²SCAN", "program": "dft", "energy_above_hull_meV_per_atom": 24, "magnetic_order": "antiferromagnetic"}, "notes_on_the_results": {"notes": ["The parameters are for atoms at rest. Velocities are for the γ ray of 73 keV. The splitting has the sign of eQVzz, for the ground level's tabulated quadrupole moment Q of +751 mb (Stone, IAEA, INDC(NDS)-0833, 2021). A site's number counts its element's sites in the structure's order.", "At Ir1, a coarser mesh of k-points changes the quadrupole splitting by 0.03 mm/s.", "At Ir1 the calculation gives a contact hyperfine field of size 10.1 T.", "At Ir2, a coarser mesh of k-points changes the quadrupole splitting by 0.04 mm/s.", "At Ir2 the calculation gives a contact hyperfine field of size 0.0 to 16.5 T.", "By Löwdin's projections in the DFT code, Ir1's d orbitals hold 7.91 electrons, and dxy + dx²−y² − (dxz + dyz)/2 − dz² is −0.01, with z along the axis of Vzz; Ir2's d orbitals hold 7.89 electrons, and dxy + dx²−y² − (dxz + dyz)/2 − dz² is −0.03, with z along the axis of Vzz. These counts move charge from anions to cations, so they compare only between sites with like neighbours, and to about 0.03 electron. A positive imbalance makes Vzz more positive, but uneven p orbitals, which aren't counted, often outweigh it.", "The isomer shift is against Ir metal, from the density at the nucleus by a straight line that is fitted to the measured shifts of 7 sites. So few sites make the known error itself unsure, and five of them are complex ions, which we calculated in salts of our own choice.", "The remaining notes are on the crystal's structure and ground state.", "A non-collinear magnetic order, of which none was calculated, is likely to be lower.", "In its magnetic order, a distortion shifts atoms by up to 0.02 Å, which is averaged out in the structure that is given."]}, "run_times": {"this_property": ["r²SCAN single point with electric field gradients (24 atoms, 605 k-points, spin-polarised): 9.1 min on 16 vCPUs (Intel Xeon).", "r²SCAN single point with electric field gradients on a coarser k-mesh as a check (24 atoms, 252 k-points, spin-polarised): 7.3 min on 16 vCPUs (Intel Xeon).", "r²SCAN single point (24 atoms, 288 k-points, spin-polarised): 2.4 min on 16 vCPUs (AMD EPYC).", "Together these used 5.0 vCPU-hours."]}}